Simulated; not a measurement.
{"formula": "SrRuB", "space_group": "P4/nmm", "property": "relaxed structure and formation energy", "method": {"name": "r²SCAN+rVV10", "program": "dft", "known_error": "On layered crystals in our tests, it missed measured formation enthalpies by 0.08 eV per atom and volumes by 1.9% on average. Its competing phases and elements may have used any of our builds. Put on one zero, their energies agreed within 0.13 meV per atom in nine of ten, but about one magnetic run in fifty ended in another state."}, "notes": ["A learned potential took the relaxation's first steps, and DFT finished it. No distortion of lower symmetry was looked for, except any that an order of spins or orbitals brings, so the crystal may be unstable against one.", "In our tests the cohesive energies of 22 transition metals missed by 0.4 eV per atom on average, and a compound carries its elements' errors in proportion.", "The states at the Fermi level are averaged over about 0.1 eV."], "values": {"formation_energy_eV_per_atom": -0.31, "cohesive_energy_eV_per_atom": 5.29, "band_gap_eV": 0.0, "states_at_fermi_level_per_eV_per_atom": 0.55, "unenhanced_sommerfeld_coefficient_mJ_per_K2_per_mol_of_atoms": 1.29, "density_g_per_cm3": 4.72, "volume_Å3_per_atom": 23.39, "magnetic_order": "antiferromagnetic", "kind_of_order_is_decided_in_this_method": true, "net_moment_μB_per_formula_unit": 0.0, "dimensions_of_bonding": 2, "is_polar": false, "nearest_neighbours_Å": {"Ru–B": 2.1, "Sr–B": 3.07}, "neighbours": {"Sr": "5 B (1 at 3.07 and 4 at 3.40 Å) and 4 Ru at 3.18 Å", "Ru": "4 B at 2.10 Å, 4 Ru at 2.84 Å and 4 Sr at 3.18 Å", "B": "4 Ru at 2.10 Å and 5 Sr (1 at 3.07 and 4 at 3.40 Å)"}, "energy_above_hull_meV_per_atom": null}, "structure": {"origin_choice": 2, "cell": {"a": 4.023, "c": 8.672}, "sites": [["Sr", "2c", 0.25, 0.25, 0.2845], ["Ru", "2a", 0.75, 0.25, 0], ["B", "2c", 0.25, 0.25, 0.9306]], "relaxed_in": "r²SCAN+rVV10", "before_relaxation": {"source": "a calculated one, made by putting other elements into a structure from the Materials Project or the Crystallography Open Database and relaxing it with the learned potential PET-OMat", "space_group": "P4/nmm", "origin_choice": 2, "cell": {"a": 4.058, "c": 8.762}, "sites": [["Sr", "2c", 0.25, 0.25, 0.2797], ["Ru", "2a", 0.75, 0.25, 0], ["B", "2c", 0.25, 0.25, 0.9313]]}}, "notes_on_the_results": {"notes": ["The energy above the hull has no value, since the competing phases weren't searched for spins that no one atom holds, which could lower them too. Nor were the elements, so the formation energy may be too low.", "The strongest bonds, judged by their lengths, form layers, and the shortest contact between those is Sr–Sr at 4.70 Å.", "The formation energy is relative to fcc Sr (ferromagnetic in r²SCAN+rVV10, unlike the real metal; the moments lower that metal by about 8 meV per Sr atom), hcp Ru and α-rhombohedral B.", "The spin density's absolute value adds up to 0.24 μB per formula unit, and the moments within atomic spheres, without their signs, to 0.02. Before it's relaxed, this state lies 2.2 meV per atom below the one without spin, and 2.1 on a finer k-mesh. DFT often gives a metal weak moments that the real one lacks, so this one's may not be real."]}, "run_times": {"relaxation_and_ground_state": ["r²SCAN+rVV10 single point, 24 runs: from 3 s (6 atoms, 216 k-points, light settings) to 1.7 min (12 atoms, 784 k-points, spin-polarised) on 4 vCPUs (Intel Xeon), summing to 8.4 min.", "r²SCAN+rVV10 relaxation, 3 runs: from 16 s (6 atoms, 294 k-points, 8 steps) to 79 s (12 atoms, 288 k-points, spin-polarised, 7 steps) on 4 vCPUs (Intel Xeon), summing to 2.1 min.", "r²SCAN+rVV10 single point with band energies (12 atoms, 288 k-points, bands at 103 k-points, spin-polarised): 4.3 min on 4 vCPUs (Intel Xeon).", "Together these used 59 vCPU-minutes."]}}